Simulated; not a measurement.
{"formula": "YMn10Fe2", "space_group": "C222_1", "property": "orbital make-up of the electronic states", "method": {"name": "r²SCAN, with Löwdin's projections of the states", "program": "our DFT code", "known_error": "In our tests on 61 crystals, our DFT code and VASP agreed within 0.05 eV on a centre and 1 point on a share nine times in ten, but another choice of orbitals often changes a share by 10 to 60% of itself, and typically moves a centre by 0.1 eV, or by 0.3 for an early metal's d and 0.7 for a metal's p."}, "notes": ["Our DFT code projects the states on free atoms' orbitals, made orthogonal by Löwdin's method, and our own script averages over energy, so counts and shares are approximate.", "A shell's centre is the mean energy of the middle 80% of its filled states, over all its element's atoms, and its marks are the means around their 10% and 90% points. Its count includes its share of the bonds, so a formally empty shell has one too.", "Energies are from the Fermi level, and states are counted down to −12 eV, or −17 for Y 4d. A shell may have gaps between its marks, so its centre is a mean and needn't be a level. Weight in a distant band can pull a mark far out, and the centre too.", "Densities of states are of both spins, and are converged to about 5%, except beside narrow peaks and in dips. Those at the Fermi level are averaged over about 0.1 eV, so beside a steep edge they take in its tail.", "The rest of the states lies in shells that aren't named, such as most elements' outer s, or in no orbital, as between the atoms. Most metals' empty p shells aren't projected on, so their neighbours' counts and shares take in part of that weight.", "The d shell of Y is wide enough to take in part of the neighbours' states, so its weight in the filled states and at the Fermi level can be too high.", "The remaining notes are on the crystal's structure and ground state.", "r²SCAN puts the magnetic metals Cr, Fe and Co too low in energy beside many of their compounds, so one that has been made can seem unstable, most of all where that element is among its competing phases.", "A non-collinear magnetic order, of which none was calculated, may be lower.", "r²SCAN can give a metal moments that are too large, or that the real one lacks, and can choose the wrong order.", "r²SCAN's large moments on Mn made several metals' volumes over 5% too large in our tests."], "structure": {"cell": {"a": 8.946, "b": 10.045, "c": 8.731}, "sites": [["Y", "4b", 0, 0.1191, 0.25], ["Mn", "4a", 0.2317, 0, 0], ["Mn", "4a", 0.7742, 0, 0], ["Mn", "8c", 0.0106, 0.1662, 0.8996], ["Mn", "8c", 0.0123, 0.3847, 0.4208], ["Mn", "8c", 0.1412, 0.3833, 0.7408], ["Mn", "8c", 0.2454, 0.3664, 0.2441], ["Fe", "8c", 0.248, 0.2579, 0.9956]], "relaxed_in": "r²SCAN", "starting_structure": "a calculated one from the Alexandria database"}, "values": {"filled_shells": {"Y 4d": {"electrons_per_atom": 2.4, "centre_eV": -2.2, "lower_mark_eV": -4.7, "upper_mark_eV": -0.4}, "Mn 3d": {"electrons_per_atom": 5.6, "centre_eV": -3.13, "lower_mark_eV": -4.4, "upper_mark_eV": -1.0}, "Fe 3d": {"electrons_per_atom": 6.8, "centre_eV": -2.24, "lower_mark_eV": -4.1, "upper_mark_eV": -0.6}}, "states_at_the_fermi_level_per_eV_per_atom": 0.57, "mean_states_per_eV_per_atom_in_ranges_from_the_fermi_level": {"−1.5 to 0 eV": 0.88, "−0.3 to 0 eV": 0.68, "0 to 0.3 eV": 0.62, "0 to 1.5 eV": 1.05}, "shares_at_the_fermi_level_percent": {"Mn 3d": 54, "Fe 3d": 14, "Y 4d": 7, "the rest": 24}, "states_at_the_fermi_level_per_eV_per_atom_of_its_element": {"Y 4d": 0.54, "Mn 3d": 0.4, "Fe 3d": 0.53}}, "ground_state": {"method": "r²SCAN", "program": "our DFT code", "energy_above_hull_meV_per_atom": 71, "magnetic_order": "antiferromagnetic"}, "notes_on_the_results": {"notes": ["Within 1.5 eV of the Fermi level the density of states, per eV and atom and averaged over about 0.1 eV, is highest (1.42) at +0.95 eV. Within 1.5 eV of the Fermi level it is lowest (0.52) at +0.10 eV.", "The remaining notes are on the crystal's structure and ground state.", "The crystal's relaxation began in space group Cmcm with 26 atoms in the primitive cell, and didn't keep that symmetry."]}, "run_times": {"this_property": ["Our DFT code, r²SCAN single point with density of states (52 atoms, 4×4×4 k-mesh, 448-point k-mesh for the density of states, spin-polarised): 77 min on 16 vCPUs (Intel Xeon)."]}}